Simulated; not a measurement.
{"formula": "C8H12FeK2N12", "space_group": "R-3", "property": "lattice thermal conductivity", "of": {"temperature_K": 600}, "method": {"name": "the phonons' Boltzmann equation with three-phonon, four-phonon and isotope scattering, and wave-like tunnelling between branches, on forces from r²SCAN+rVV10", "program": "The DFT code, phono3py 4.13 and FourPhonon 1.3, with our own scripts for the force constants", "known_error": "In our tests near 300 K, some in PBEsol, crystals that were too anharmonic for this method or had imaginary modes came out at 0.3 to 4 times the measured value."}, "notes": ["The crystal is taken as perfectly ordered, and any mixing of its elements on one kind of site, as in a solid solution, would usually lower the conductivity, and greatly if their masses differ widely.", "An element's sites are numbered in the order in which the structure lists them.", "Wavevectors q are in the reciprocal axes of the conventional cell.", "The remaining notes are on the crystal's structure and ground state.", "The gap in r²SCAN+rVV10 is typically 20 to 30% too narrow, by our tests."], "caution": "Some of these results are doubtful; see the notes after them.", "values": {"conductivity_W_per_m_K": null}, "structure": {"cell": {"a": 8.243, "c": 20.991}, "sites": [["K", "6c", 0, 0, 0.1787], ["Fe", "3a", 0, 0, 0], ["C", "6c", 0, 0, 0.4119], ["C", "18f", 0.0711, 0.2125, 0.9484], ["N", "18f", 0.0083, 0.5616, 0.4183], ["N", "18f", 0.0316, 0.1749, 0.4127], ["H", "18f", 0.0501, 0.5492, 0.0782], ["H", "18f", 0.0741, 0.8, 0.5956]], "relaxed_in": "r²SCAN+rVV10", "starting_structure": "a calculated one from the Materials Cloud three-dimensional crystals database, as copied in the data set Massive Atomic Diversity"}, "ground_state": {"method": "r²SCAN+rVV10", "program": "dft", "energy_above_hull_meV_per_atom": 56, "magnetic_order": "none"}, "notes_on_the_results": {"notes": ["The conductivity isn't settled, since at 600 K the calculated widths of its phonons are on average 90.0% of their frequencies, counting none as over 100%, and we trust this perturbation theory only up to 8%. Without four-phonon scattering, whose calculated rates are unsure once they are so high, the mean width would be 17.6%. The fitted force constants give no imaginary phonon.", "The solution itself came to 3.90 W/(m K), as a mean over directions. That and the figures below may be far off, and count as no values. In our tests, crystals that were too anharmonic mostly came out at 0.4 to 0.9 times their measured conductivities, but CuI at 4 times. The force constants were fitted to the forces in 48 randomly displaced supercells, with Born charges found by perturbation theory with r²SCAN.", "By direction, the solution came to 5.33 W/(m K) in the plane of a and b, and 1.05 along c.", "The heat capacity is 2.46 MJ/(m³ K). In displacements as large as classical thermal motion's, the cubic forces are 22% of the harmonic ones. The strongest bonds set that figure, which says little of a loosely held atom. Over all the modes, most of which carry little heat, the phonons' widths are on average 90.0% of their frequencies, and would be 17.6% without four-phonon scattering. Four-phonon collisions make 85% of the scattering of those that carry the heat.", "Half of the heat is carried by phonons below 27 cm⁻¹, and nine tenths below 157, in a spectrum that reaches 3641 and whose widest gap runs from 2154 to 3372. Half is carried by free paths of over 0.16 nm, in modes that hold 0.30% of the heat capacity. Half is carried by phonons that are faster than 1.7 km/s, and half by those that live longer than 0.08 ps. These medians follow whichever modes still carry the heat, so more scattering can raise them. Those figures are of the mean over directions. In the worst one, half of the heat is carried by modes that hold 0.04% of the heat capacity, and the carriers' velocities have a median component that way of 1.6 km/s, and their lifetimes a median of 0.34 ps. In the best, those are 0.27%, 1.3 km/s and 0.05 ps.", "By frequency, in steps of 20 cm⁻¹ from zero, the shares of the heat are 37, 26, 13, 2, 1, 3, 4, 4, 2 and 4%, with 3% above 200. By branch, counted from the lowest at each wavevector, the first 6 carry 29, 14, 28, 3, 2 and 2%, and the other 99 together 23%.", "These are the 8 modes with the largest shares of the heat on this mesh of 225 wavevectors, each with its number of equivalent wavevectors, its frequency, speed and lifetime, and their joint share: branch 3 at q = (0, 0, 1/3), ×2, 19 cm⁻¹, 3.4 km/s, 0.94 ps, 15.0%; branch 1 at q = (1/5, 0, 0), ×6, 15 cm⁻¹, 1.9 km/s, 0.30 ps, 9.0%; branch 1 at q = (1/5, 0, 1/3), ×6, 17 cm⁻¹, 1.7 km/s, 0.35 ps, 6.7%; branch 3 at q = (1/5, 0, 0), ×6, 39 cm⁻¹, 3.1 km/s, 0.05 ps, 4.3%; branch 2 at q = (1/5, 0, 1/3), ×6, 21 cm⁻¹, 2.3 km/s, 0.11 ps, 3.9%; branch 3 at q = (0, 1/5, 1/3), ×6, 41 cm⁻¹, 2.4 km/s, 0.09 ps, 3.5%; branch 1 at q = (0, 1/5, 1/3), ×6, 20 cm⁻¹, 1.6 km/s, 0.17 ps, 3.1%; branch 3 at q = (1/5, 0, 1/3), ×6, 42 cm⁻¹, 2.3 km/s, 0.06 ps, 2.1%. The modes nearest Γ also stand for the longer waves that the mesh misses, so their shares, and those of the lowest frequencies, depend on the mesh. The four-phonon rates are sampled at random, so the lifetime and share of a mode that is scattered mostly that way can be far off.", "It would be 3% higher without four-phonon scattering, the same with one isotope of each element, and the same by relaxation times. Tunnelling between modes gives 100% of it, or 3.9 W/(m K), which is left out of the shares of the heat above. In grains of 100 nm, whose walls scatter every phonon, it is 3.90 W/(m K), or 100% as much. That includes 3.9 W/(m K) of tunnelling, which was calculated again with the walls' scattering added to the modes' widths. Of the heat in those grains, tunnelling aside, half is carried below 27 cm⁻¹ and nine tenths below 159, and the lowest three branches carry 70%. With tunnelling, the conductivity within such a grain is 5.33 W/(m K) along a, 5.33 along b and 1.05 along c. Tunnelling isn't calculated again for the mean values without four-phonon scattering and with one isotope of each element, but is held at 3.9 W/(m K).", "By the fitted force constants, the lowest optical mode at Γ is 53 cm⁻¹, moving the atoms mostly along c, with 74% of its kinetic energy on N (72% on N2) and 19% on C (19% on C1); and the lowest mode of the waves that double the cell, at q = (1/2, 0, 1/2), is 29 cm⁻¹, moving the atoms mostly along c, with 37% of its kinetic energy on N (22% on N1 and 15% on N2), 22% on K, 22% on C (20% on C2) and 16% on Fe. Under 40 cm⁻¹ the fit can be off by tens of cm⁻¹, and can hide a weak instability. A mode can be low because its atoms are heavy, so these shares needn't show which atom is held most loosely.", "At 600 K its phonons are strongly damped. Heat then also shifts their frequencies, which is left out, and can change the value by a third or more. The widths and the four-phonon share may be too high, and the conductivity too low, since the crystal has stiff bonds, with phonons up to 3641 cm⁻¹, and where such bonds swing, as in a molecular ion, this method can overstate four-phonon scattering. Hydrogen's zero-point motion is large, and its effect on the force constants is left out. In our test, r²SCAN gave LiH 1.5 times its measured conductivity, and NaH 3 times a pressed pellet's.", "In its harmonic spectrum, by frozen waves, a mode at Γ or on the zone's boundary is too soft, beside the calculation's noise, to be sure of its frequency or that it's real."]}, "run_times": {"this_property": ["Drawing of randomly displaced supercells: 4 s on 4 vCPUs (AMD EPYC).", "r²SCAN+rVV10 single point, 52 runs: from 6 s (105 atoms, 2 k-points) to 31 s (175 atoms, 6 k-points) on 16 vCPUs (AMD EPYC), summing to 11 min.", "r²SCAN DFPT permittivity and Born charges with their ground state (35 atoms, 3×3×3 k-mesh, further k-points of its own for the field's response): 14 s on 16 vCPUs (AMD EPYC).", "phono3py and FourPhonon, phonon Boltzmann transport with three-phonon scattering and randomly sampled four-phonon processes, after a fit of force constants to given forces (35 atoms, 225 three-phonon q-points): 12 min on 16 vCPUs (AMD EPYC).", "Together these used 6.1 vCPU-hours."]}}